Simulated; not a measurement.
{"formula": "KBa3TaO6", "space_group": "R-3c", "property": "relaxed structure and formation energy", "method": {"name": "r²SCAN", "program": "dft", "known_error": "On oxides and halides in our tests, it missed measured formation enthalpies by 0.07 eV per atom and volumes by 1% on average. Its competing phases and elements may have used any of our builds. Put on one zero, their energies agreed within 0.13 meV per atom in nine of ten, but about one magnetic run in fifty ended in another state."}, "notes": ["A learned potential took the relaxation's first steps, and DFT finished it. No distortion of lower symmetry was looked for, except any that an order of spins or orbitals brings, so the crystal may be unstable against one.", "The values with spin–orbit coupling rest on a further run, with no atom moved. All the others leave it out.", "The hull is built from a list of measured and predicted phases of these elements, in the same method. Most of those were relaxed by a learned potential and then loosely by DFT, which in a few left the potential's cell as it was.", "In our tests the cohesive energies of 22 transition metals missed by 0.4 eV per atom on average, and a compound carries its elements' errors in proportion.", "The formation energy is relative to bcc K, bcc Ba, bcc Ta and O₂ molecules.", "Our list of phases has no other structure of this formula, so none was compared.", "In a wide-gap oxide of Ti, V, Nb, Ta, Mo or W, the gap in r²SCAN is typically 0 to 15% below the measured edge of absorption, by our tests."], "structure": {"cell": {"a": 10.204, "c": 12.735}, "sites": [["K", "6a", 0, 0, 0.25], ["Ba", "18e", 0.3535, 0, 0.25], ["Ta", "6b", 0, 0, 0], ["O", "36f", 0.0209, 0.1721, 0.4097]], "relaxed_in": "r²SCAN", "before_relaxation": {"source": "a guess, made by putting other elements into another crystal's structure, and relaxing or resizing it with learned potentials", "space_group": "R-3c", "cell": {"a": 10.179, "c": 12.747}, "sites": [["K", "6a", 0, 0, 0.25], ["Ba", "18e", 0.3521, 0, 0.25], ["Ta", "6b", 0, 0, 0], ["O", "36f", 0.0208, 0.1725, 0.4099]]}}, "values": {"formation_energy_eV_per_atom": -2.939, "energy_above_hull_meV_per_atom": 0, "cohesive_energy_eV_per_atom": 5.84, "band_gap_eV": 3.99, "gap_is_direct": true, "least_direct_gap_eV": 3.99, "density_g_per_cm3": 6.32, "volume_Å3_per_atom": 17.4, "magnetic_order": "none", "formation_energy_with_spin_orbit_eV_per_atom": -2.938, "band_gap_with_spin_orbit_eV": 3.96, "least_direct_gap_with_spin_orbit_eV": 3.99, "dimensions_of_bonding": 3, "is_polar": false, "nearest_neighbours_Å": {"Ta–O": 2.02, "K–O": 2.63, "Ba–O": 2.76}, "neighbours": {"K": "6 O at 2.63 Å", "Ba": "8 O at 2.76 to 2.96 Å", "Ta": "6 O at 2.02 Å [TaO₆ octahedron]", "O": "1 Ta at 2.02 Å, 1 K at 2.63 Å and 4 Ba at 2.76 to 2.96 Å"}, "shortest_distances_of_other_pairs_Å": {"K–Ta": 3.18, "Ba–Ta": 3.47, "K–Ba": 3.61, "Ba–Ba": 3.93}, "lowest_mixture_of_other_formulas": [{"formula": "Ba4Ta2O9", "space_group": "P6_3/m", "share_of_atoms": 0.455, "formation_energy_eV_per_atom": -3.232, "structure_is_from": "the Materials Project"}, {"formula": "BaO", "space_group": "Fm-3m", "share_of_atoms": 0.303, "formation_energy_eV_per_atom": -2.759, "structure_is_from": "the Materials Project"}, {"formula": "K3TaO4", "space_group": "P-1", "share_of_atoms": 0.242, "formation_energy_eV_per_atom": -2.459, "structure_is_by_analogy": true}], "energy_above_that_mixture_meV_per_atom": -37}, "notes_on_the_results": {"notes": ["Through its 8 O, Ba shares faces with 4 Ba and 2 Ta, edges with 4 Ba, and corners with 4 Ba and 2 Ta. Through its 6 O, Ta shares faces with 6 Ba, and corners with 6 Ba. That count leaves out K.", "The relaxed crystal is itself among the listed phases, one built by analogy with a form of NaBa₃TaO₆.", "No moments survive from a start with parallel spins.", "The band gap is direct, at the zone-boundary point k = (0, 0.5, 1). The valence bands are as high at a point near k = (0.33, 0.33, 0), to within 0.01 eV. Here k is in the reciprocal axes of the conventional cell."]}, "run_times": {"relaxation_and_ground_state": ["The learned potential PET-MAD, first guess at the structure, which DFT may not use (22 atoms): 10 s on 4 vCPUs (Intel Xeon).", "r²SCAN single point, 3 runs (22 atoms): from 11 s (3×3×3 k-mesh) to 26 s (108 k-points) on 4 vCPUs (Intel Xeon), summing to 63 s.", "r²SCAN relaxation (22 atoms, 32 k-points, 5 steps): 8 s on 16 vCPUs (AMD EPYC).", "r²SCAN single point with band energies, 2 runs (22 atoms, 32 k-points): 6 s (bands at 24 k-points) and 11 s (bands at 25 k-points) on 16 vCPUs.", "r²SCAN single point with band energies (22 atoms, 32 k-points, bands at 8 k-points): 16 s on 4 vCPUs (Intel Xeon).", "r²SCAN+SOC single point with band energies (22 atoms, 3×3×3 k-mesh, bands at 9 k-points): 21 s on 16 vCPUs (Intel Xeon).", "Together these used 18 vCPU-minutes."]}}